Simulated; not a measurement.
{"formula": "Li2GaVO4", "space_group": "P-1", "property": "effective masses", "method": {"name": "r²SCAN+U without spin–orbit coupling or phonons, as the bare bands' conductivity masses, averaged over each edge's carriers at 300 K", "program": "The DFT code and BoltzTraP2 26.3.1"}, "notes": ["A carrier's mass is the harmonic mean over directions.", "The distance to the next band is the least at one k-point, among the states within 0.1 eV of the edge.", "The moments are held in their order, which a real crystal may have lost at 300 K. Another order, even of nearly the same energy, can halve or double a heavy mass.", "Values are capped at 50 mₑ. A heavier mass is only rough, and the interpolation's noise can make it far too light.", "These masses can depend strongly on the U, and with the same U two codes differed by a quarter in one of our tests. Real carriers in such a crystal may hop as small polarons, which are left out.", "The remaining notes are on the crystal's structure and ground state.", "In our tests on oxides, the gap in r²SCAN with a U missed measured ones by 0.5 eV on average, and was about as often too wide as too narrow.", "r²SCAN+U can choose the wrong magnetic order, or give one to a crystal that really has none."], "caution": "Some of these results are doubtful; see the notes after them.", "values": {"electron_mass_mₑ": 4.7, "electron_masses_by_direction_mₑ": {"at 3° from [011]": 3.0, "at 20° from [1−11]": 4.9, "at 19° from the normal to the bc plane": 9.9}, "electron_density_of_states_mass_mₑ": 3.7, "effective_density_of_conduction_states_at_300_K_per_cm3": 1.8e+20, "distance_to_the_next_conduction_band_of_its_spin_eV": 0.1, "hole_mass_mₑ": 12, "hole_masses_by_direction_mₑ": {"at 2° from [011]": 4.8, "at 16° from [11−1]": 40, "at 13° from a": "over 50"}, "hole_density_of_states_mass_mₑ": 14, "effective_density_of_valence_states_at_300_K_per_cm3": 1.4e+21, "distance_to_the_next_valence_band_of_its_spin_eV": 0.0}, "structure": {"cell": {"a": 5.075, "b": 5.9, "c": 7.711, "alpha": 79.44, "beta": 71.3, "gamma": 89.74}, "sites": [["Li", "2i", 0.5004, 0.0807, 0.6679], ["Li", "2i", 0.4971, 0.2424, 0.0052], ["Li", "2i", 0.4991, 0.5919, 0.6667], ["Ga", "1a", 0, 0, 0], ["Ga", "2i", -0.003, 0.1619, 0.3334], ["V", "1c", 0, 0.5, 0], ["V", "2i", 0.0009, 0.6628, 0.3342], ["O", "2i", 0.2238, 0.1225, 0.5039], ["O", "2i", 0.2257, 0.9566, 0.1709], ["O", "2i", 0.2248, 0.2895, 0.841], ["O", "2i", 0.228, 0.7989, 0.8361], ["O", "2i", 0.225, 0.4491, 0.1739], ["O", "2i", 0.23, 0.6274, 0.5065]], "relaxed_in": "r²SCAN+U (U = 1 eV on V)", "starting_structure": "a calculated one from the Materials Project"}, "ground_state": {"method": "r²SCAN+U", "program": "dft", "energy_above_hull_meV_per_atom": 33, "magnetic_order": "antiferromagnetic"}, "notes_on_the_results": {"notes": ["Holes: 4.79 mₑ at 2° from [011], 40.4 at 16° from [11−1] and 92 at 13° from a, with a harmonic mean of 12.3. Their density-of-states mass, with all bands and valleys, is 14.4 mₑ. At the edge's own wavevector, the next band of its spin lies 0.06 eV lower. Among the states within 0.1 eV of the edge, that vertical distance falls to zero.", "The gap of these bands, 1.45 eV, is well under HSE06's, 2.95, but HSE06 can overstate the gaps of such compounds, so either may be the nearer.", "The magnetic cell is twice as large as the crystal's primitive cell. That folds the bands, so the next band can be the same one, brought from another wavevector."], "on_the_method": {"known_error": "We have no test on magnets or on bands as narrow as its electrons' and holes', whose masses depend strongly on the functional and the U, and whose real carriers often hop as small polarons."}}, "run_times": {"this_property": ["r²SCAN+U single point with band energies, 6 runs (48 atoms, 144 k-points, spin-polarised): from 57 s (bands at 1 k-point) to 4.8 min (bands at 320 k-points) on 16 vCPUs, summing to 17 min.", "BoltzTraP2, band interpolation and Boltzmann transport (48 atoms, 18 bands, 420 irreducible k-points): 8 s on 4 vCPUs (AMD EPYC).", "Together these used 4.6 vCPU-hours."]}}